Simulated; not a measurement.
{"formula": "InGaF4", "space_group": "C2/c", "property": "vacancy", "of": {"defect": "In vacancy", "charge": 0}, "method": {"name": "r²SCAN supercell, relaxed in a fixed cell", "program": "dft", "known_error": "In 25 pure metals the vacancy's energy was 0.3 eV from the measured one on average and up to 1.1 eV off, and five vacancies other than O's in compounds with a gap were 0.2 to 1.1 eV too low; no alloy or metallic compound was checked, and of magnetic compounds only two oxides, whose O vacancies were 0.3 and 0.9 eV too high."}, "notes": ["Only the neutral defect was calculated, though in a crystal with a gap a charged one may cost less.", "The remaining notes are on the crystal's structure and ground state.", "The gap of a halide in r²SCAN is typically 25 to 35% too narrow, by our tests."], "structure": {"cell": {"a": 13.333, "b": 5.036, "c": 5.349, "beta": 108.03}, "sites": [["In", "4e", 0, 0.2327, 0.25], ["Ga", "4c", 0.25, 0.25, 0], ["F", "8f", 0.1131, 0.3744, 0.9171], ["F", "8f", 0.2107, 0.0458, 0.6795]], "relaxed_in": "r²SCAN", "starting_structure": "a calculated one from the Open Quantum Materials Database"}, "values": {"formation_energy_with_its_atom_put_in_its_element_eV": null, "element_as": null, "change_of_net_moment_muB": null}, "ground_state": {"method": "r²SCAN", "program": "dft", "energy_above_hull_meV_per_atom": 0, "magnetic_order": "none"}, "notes_on_the_results": {"notes": ["Its energy isn't settled. Of the 39 atoms over 5.0 Å away, it moves 1 by more than the 0.5 Å that is allowed. The largest such move is In's 0.83 Å, so the supercell may be too small for it, or the crystal unstable. In a supercell of 72 atoms that repeats every 10.4 Å, the calculation gave 1.14 eV for the vacancy, against tetragonal In (space group I4/mmm). A lone vacancy's energy in this crystal may be very different, so nothing here counts as a value. A learned potential (PET-OMat) gave DFT its first guess."]}, "run_times": {"this_property": ["The learned potential PET-OMat, relaxations of a supercell with a vacancy (71 atoms, 1 defect position): 1.8 min on 16 vCPUs (AMD EPYC).", "r²SCAN relaxation in a fixed cell, 3 runs (9 k-points): from 33 s (72 atoms, 7 steps) to 49 s (71 atoms, 10 steps) on 16 vCPUs (AMD EPYC), summing to 2.0 min.", "r²SCAN single point, 7 runs (71 atoms): from 16 s (9 k-points) to 40 s (9 k-points, spin-polarised) on 16 vCPUs, summing to 3.5 min.", "r²SCAN single point, 2 runs (12 atoms): 8 s (54 k-points) and 23 s (108 k-points) on 4 vCPUs.", "Together these used 2.0 vCPU-hours.", "Its runs, timed or not, include those on the perfect crystal, but not any shared ones behind its element's energy."]}}